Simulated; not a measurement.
{"formula": "LuInO3", "space_group": "P6_3cm", "property": "band gap under pressure", "method": {"name": "r²SCAN, from cells of slightly less and more volume with the shape and atoms relaxed, at 0 K", "program": "dft", "known_error": "In our tests of r²SCAN on nine mostly stiff crystals without moments, the gap's dE/d ln V was on average 1.0 eV from the measured one and its dE/dP 7 meV per GPa, though a soft crystal's error per GPa can be many times that."}, "notes": ["The remaining notes are on the crystal's structure and ground state.", "The gap of an oxide of Zn, Cd, In or tetravalent Sn in r²SCAN is often half the real one."], "caution": "The crystal's structure or ground state is in some doubt; see the notes after the results.", "values": {"gap_slope_with_pressure_meV_per_GPa": 15.5, "gap_slope_with_log_volume_eV": -2.58, "least_direct_gap_slope_with_log_volume_eV": -2.08, "hydrostatic_bulk_modulus_GPa": 166}, "structure": {"cell": {"a": 6.202, "c": 12.189}, "sites": [["Lu", "2a", 0, 0, 0], ["Lu", "4b", "1/3", "2/3", 0.0359], ["In", "6c", 0.3333, 0, 0.2699], ["O", "2a", 0, 0, 0.3065], ["O", "4b", "1/3", "2/3", 0.2372], ["O", "6c", 0.3027, 0, 0.0972], ["O", "6c", 0.367, 0, 0.4402]], "relaxed_in": "r²SCAN", "starting_structure": "a calculated one from the Alexandria database"}, "ground_state": {"method": "r²SCAN", "program": "dft", "energy_above_hull_meV_per_atom": 33, "band_gap_eV": 2.29, "magnetic_order": "none"}, "notes_on_the_results": {"notes": ["With 2% less and more volume (steps of 0.02 in ln V), and the shape and atoms relaxed, the pressure changes by +3.46 and −3.18 GPa, which is a bulk modulus of 166 GPa. Each 1% of volume changes a by 0.37% and c by 0.27%.", "The r²SCAN gap changes by +50 meV when squeezed and by −53 meV when stretched, so dE/d ln V is −2.58 eV and dE/dP is 15.5 meV per GPa.", "The least direct gap changes by +40 meV when squeezed and by −43 meV when stretched, so its dE/d ln V is −2.08 eV and its dE/dP is 12.5 meV per GPa.", "The remaining notes are on the crystal's structure and ground state.", "Learned potentials relaxed some other structures of this formula and put them higher, and DFT didn't calculate them, so one may still be lower."]}, "run_times": {"this_property": ["r²SCAN relaxation in a fixed cell, 5 runs (30 atoms, 108 k-points): from 24 s (2 steps) to 47 s (4 steps) on 16 vCPUs (AMD EPYC), summing to 2.7 min.", "r²SCAN single point with band energies, 3 runs (30 atoms, 32 k-points, bands at 35 k-points): 13 to 31 s each on 16 vCPUs (AMD EPYC), summing to 67 s.", "Together these used 62 vCPU-minutes."]}}